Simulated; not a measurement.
{"series": "Responses to fields and strains: GaN with 3n Ca on cation sites and n anion vacancies, in a cell of 48 formula units, stress-free", "what_changes": "the number n", "about": "These values are gathered from the members' own records, and the series may have further members that aren't given here. A pair of members is compared in the methods that have both. The methods disagree on it if two put it in opposite orders, each by more than any stated margin, and it's otherwise too close to tell if one is within that margin. Signs are counted likewise. A percentage is null where the mean size is within the margin. Agreement between methods doesn't show that they're right.", "quantities": [{"quantity": "the wurtzite phase's static permittivity along c", "methods_and_checks": ["DFT, for one domain at 0 K, from structures that the learned potential PET-MAD proposed. Each functional has its own relaxations. Against measurements, the static permittivity of stress-free cells in r²SCAN+rVV10 had errors of +0 to +1% (2 values) in GaN."], "members": [{"member": "n = 0 (Ga48N48)", "r²SCAN+rVV10": 10.54, "r²SCAN": 10.63, "PBEsol": 11.19, "LDA": 10.7, "HSE06": 10.28}, {"member": "n = 1 (Ga45Ca3N47)", "r²SCAN+rVV10": 11.35, "r²SCAN": 11.37, "PBEsol": 12.11, "LDA": 11.69, "HSE06": 10.86}, {"member": "n = 2 (Ga42Ca6N46)", "note": "Its own record lists a doubt. In r²SCAN+rVV10 and r²SCAN the wurtzite phase's gap is under 0.6 eV, where a functional's error in the gap can weigh heavily on the responses.", "r²SCAN+rVV10": 14.78, "r²SCAN": 13.55, "HSE06": 12.57}, {"member": "n = 3 (Ga39Ca9N45)", "note": "Its own record lists a doubt. In PBEsol and LDA the wurtzite phase's gap is under 0.6 eV, where a functional's error in the gap can weigh heavily on the responses.", "r²SCAN+rVV10": 12.45, "r²SCAN": 12.41, "PBEsol": 13.5, "LDA": 13.09, "HSE06": 11.66}], "agreement": {"margin": 0.05, "all methods": {"on_each_member's_sign": {"agree": 4, "disagree": 0}, "on_each_pair's_order": {"agree": 6, "disagree": 0}}, "r²SCAN against r²SCAN+rVV10": {"on_each_member's_sign": {"agree": 4, "disagree": 0}, "on_each_pair's_order": {"agree": 6, "disagree": 0}, "mean_difference": -0.29, "mean_absolute_difference_as_percent_of_the_mean_size": 2.8, "mean_absolute_difference_in_changes_between_members_as_percent_of_their_mean_size": 29.1}, "HSE06 against r²SCAN+rVV10": {"on_each_member's_sign": {"agree": 4, "disagree": 0}, "on_each_pair's_order": {"agree": 6, "disagree": 0}, "mean_difference": -0.937, "mean_absolute_difference_as_percent_of_the_mean_size": 7.6, "mean_absolute_difference_in_changes_between_members_as_percent_of_their_mean_size": 44.5}, "PBEsol against r²SCAN+rVV10": {"on_each_member's_sign": {"agree": 3, "disagree": 0}, "on_each_pair's_order": {"agree": 3, "disagree": 0}, "mean_difference": 0.82, "mean_absolute_difference_as_percent_of_the_mean_size": 7.2, "mean_absolute_difference_in_changes_between_members_as_percent_of_their_mean_size": 20.9}, "LDA against r²SCAN+rVV10": {"on_each_member's_sign": {"agree": 3, "disagree": 0}, "on_each_pair's_order": {"agree": 3, "disagree": 0}, "mean_difference": 0.38, "mean_absolute_difference_as_percent_of_the_mean_size": 3.3, "mean_absolute_difference_in_changes_between_members_as_percent_of_their_mean_size": 25.1}}}, {"quantity": "the wurtzite phase's e33, in C/m²", "methods_and_checks": ["DFT, for one domain at 0 K, from structures that the learned potential PET-MAD proposed. Each functional has its own relaxations. This quantity wasn't checked against measurements in GaN."], "members": [{"member": "n = 0 (Ga48N48)", "r²SCAN+rVV10": 0.79, "r²SCAN": 0.73, "PBEsol": 0.75, "LDA": 0.81, "HSE06": 0.77}, {"member": "n = 1 (Ga45Ca3N47)", "r²SCAN+rVV10": 1.08, "r²SCAN": 0.99, "PBEsol": 1.03, "LDA": 1.11, "HSE06": 1.03}, {"member": "n = 2 (Ga42Ca6N46)", "note": "Its own record lists a doubt. In r²SCAN+rVV10 and r²SCAN the wurtzite phase's gap is under 0.6 eV, where a functional's error in the gap can weigh heavily on the responses.", "r²SCAN+rVV10": 1.32, "r²SCAN": 1.37, "HSE06": 1.41}, {"member": "n = 3 (Ga39Ca9N45)", "note": "Its own record lists a doubt. In PBEsol and LDA the wurtzite phase's gap is under 0.6 eV, where a functional's error in the gap can weigh heavily on the responses.", "r²SCAN+rVV10": 1.13, "r²SCAN": 1.06, "PBEsol": 1.09, "LDA": 1.16, "HSE06": 1.08}], "agreement": {"margin": 0.015, "all methods": {"on_each_member's_sign": {"agree": 4, "disagree": 0}, "on_each_pair's_order": {"agree": 6, "disagree": 0}}, "r²SCAN against r²SCAN+rVV10": {"on_each_member's_sign": {"agree": 4, "disagree": 0}, "on_each_pair's_order": {"agree": 6, "disagree": 0}, "mean_difference": -0.0425, "mean_absolute_difference_as_percent_of_the_mean_size": 6.2, "mean_absolute_difference_in_changes_between_members_as_percent_of_their_mean_size": 26.2}, "HSE06 against r²SCAN+rVV10": {"on_each_member's_sign": {"agree": 4, "disagree": 0}, "on_each_pair's_order": {"agree": 6, "disagree": 0}, "mean_difference": -0.0075, "mean_absolute_difference_as_percent_of_the_mean_size": 4.9, "mean_absolute_difference_in_changes_between_members_as_percent_of_their_mean_size": 27.4}, "PBEsol against r²SCAN+rVV10": {"on_each_member's_sign": {"agree": 3, "disagree": 0}, "on_each_pair's_order": {"agree": 3, "disagree": 0}, "mean_difference": -0.0433, "mean_absolute_difference_as_percent_of_the_mean_size": 4.3, "mean_absolute_difference_in_changes_between_members_as_percent_of_their_mean_size": 2.9}, "LDA against r²SCAN+rVV10": {"on_each_member's_sign": {"agree": 3, "disagree": 0}, "on_each_pair's_order": {"agree": 3, "disagree": 0}, "mean_difference": 0.0267, "mean_absolute_difference_as_percent_of_the_mean_size": 2.7, "mean_absolute_difference_in_changes_between_members_as_percent_of_their_mean_size": 2.9}}}, {"quantity": "the wurtzite phase's d33 with its plane clamped, in pm/V", "methods_and_checks": ["DFT, for one domain at 0 K, from structures that the learned potential PET-MAD proposed. Each functional has its own relaxations. This quantity wasn't checked against measurements in GaN."], "members": [{"member": "n = 0 (Ga48N48)", "r²SCAN+rVV10": 1.96, "r²SCAN": 1.82, "PBEsol": 1.96, "LDA": 1.98, "HSE06": 1.92}, {"member": "n = 1 (Ga45Ca3N47)", "r²SCAN+rVV10": 3.25, "r²SCAN": 3.0, "PBEsol": 3.28, "LDA": 3.31, "HSE06": 3.1}, {"member": "n = 2 (Ga42Ca6N46)", "note": "Its own record lists a doubt. In r²SCAN+rVV10 and r²SCAN the wurtzite phase's gap is under 0.6 eV, where a functional's error in the gap can weigh heavily on the responses.", "r²SCAN+rVV10": 4.68, "r²SCAN": 5.11, "HSE06": 5.26}, {"member": "n = 3 (Ga39Ca9N45)", "note": "Its own record lists a doubt. In PBEsol and LDA the wurtzite phase's gap is under 0.6 eV, where a functional's error in the gap can weigh heavily on the responses.", "r²SCAN+rVV10": 4.72, "r²SCAN": 4.45, "PBEsol": 4.85, "LDA": 4.82, "HSE06": 4.51}], "agreement": {"margin": 0.05, "all methods": {"on_each_member's_sign": {"agree": 4, "disagree": 0}, "on_each_pair's_order": {"agree": 5, "disagree": 0, "too_close_to_tell": 1}}, "r²SCAN against r²SCAN+rVV10": {"on_each_member's_sign": {"agree": 4, "disagree": 0}, "on_each_pair's_order": {"agree": 5, "disagree": 0, "too_close_to_tell": 1}, "mean_difference": -0.0575, "mean_absolute_difference_as_percent_of_the_mean_size": 7.5, "mean_absolute_difference_in_changes_between_members_as_percent_of_their_mean_size": 22.8}, "HSE06 against r²SCAN+rVV10": {"on_each_member's_sign": {"agree": 4, "disagree": 0}, "on_each_pair's_order": {"agree": 5, "disagree": 0, "too_close_to_tell": 1}, "mean_difference": 0.045, "mean_absolute_difference_as_percent_of_the_mean_size": 6.7, "mean_absolute_difference_in_changes_between_members_as_percent_of_their_mean_size": 25.5}, "PBEsol against r²SCAN+rVV10": {"on_each_member's_sign": {"agree": 3, "disagree": 0}, "on_each_pair's_order": {"agree": 3, "disagree": 0}, "mean_difference": 0.0533, "mean_absolute_difference_as_percent_of_the_mean_size": 1.6, "mean_absolute_difference_in_changes_between_members_as_percent_of_their_mean_size": 4.7}, "LDA against r²SCAN+rVV10": {"on_each_member's_sign": {"agree": 3, "disagree": 0}, "on_each_pair's_order": {"agree": 3, "disagree": 0}, "mean_difference": 0.06, "mean_absolute_difference_as_percent_of_the_mean_size": 1.8, "mean_absolute_difference_in_changes_between_members_as_percent_of_their_mean_size": 2.9}}}, {"quantity": "the wurtzite phase's thickness coupling kt², in %", "methods_and_checks": ["DFT, for one domain at 0 K, from structures that the learned potential PET-MAD proposed. Each functional has its own relaxations. This quantity wasn't checked against measurements in GaN."], "members": [{"member": "n = 0 (Ga48N48)", "r²SCAN+rVV10": 1.6, "r²SCAN": 1.4, "PBEsol": 1.5, "LDA": 1.7, "HSE06": 1.6}, {"member": "n = 1 (Ga45Ca3N47)", "r²SCAN+rVV10": 3.4, "r²SCAN": 2.9, "PBEsol": 3.1, "LDA": 3.4, "HSE06": 3.2}, {"member": "n = 2 (Ga42Ca6N46)", "note": "Its own record lists a doubt. In r²SCAN+rVV10 and r²SCAN the wurtzite phase's gap is under 0.6 eV, where a functional's error in the gap can weigh heavily on the responses.", "r²SCAN+rVV10": 4.5, "r²SCAN": 5.5, "HSE06": 6.3}, {"member": "n = 3 (Ga39Ca9N45)", "note": "Its own record lists a doubt. In PBEsol and LDA the wurtzite phase's gap is under 0.6 eV, where a functional's error in the gap can weigh heavily on the responses.", "r²SCAN+rVV10": 4.6, "r²SCAN": 4.1, "PBEsol": 4.3, "LDA": 4.6, "HSE06": 4.5}], "agreement": {"margin": 0.15, "all methods": {"on_each_member's_sign": {"agree": 4, "disagree": 0}, "on_each_pair's_order": {"agree": 5, "disagree": 0, "too_close_to_tell": 1}}, "r²SCAN against r²SCAN+rVV10": {"on_each_member's_sign": {"agree": 4, "disagree": 0}, "on_each_pair's_order": {"agree": 5, "disagree": 0, "too_close_to_tell": 1}, "mean_difference": -0.05, "mean_absolute_difference_as_percent_of_the_mean_size": 15.6, "mean_absolute_difference_in_changes_between_members_as_percent_of_their_mean_size": 47.5}, "HSE06 against r²SCAN+rVV10": {"on_each_member's_sign": {"agree": 4, "disagree": 0}, "on_each_pair's_order": {"agree": 5, "disagree": 0, "too_close_to_tell": 1}, "mean_difference": 0.375, "mean_absolute_difference_as_percent_of_the_mean_size": 14.9, "mean_absolute_difference_in_changes_between_members_as_percent_of_their_mean_size": 60.4}, "PBEsol against r²SCAN+rVV10": {"on_each_member's_sign": {"agree": 3, "disagree": 0}, "on_each_pair's_order": {"agree": 3, "disagree": 0}, "mean_difference": -0.233, "mean_absolute_difference_as_percent_of_the_mean_size": 7.3, "mean_absolute_difference_in_changes_between_members_as_percent_of_their_mean_size": 6.7}, "LDA against r²SCAN+rVV10": {"on_each_member's_sign": {"agree": 3, "disagree": 0}, "on_each_pair's_order": {"agree": 3, "disagree": 0}, "mean_difference": 0.0333, "mean_absolute_difference_as_percent_of_the_mean_size": 1.0, "mean_absolute_difference_in_changes_between_members_as_percent_of_their_mean_size": 3.3}}}, {"quantity": "the wurtzite phase's C33, in GPa", "methods_and_checks": ["DFT, for one domain at 0 K, from structures that the learned potential PET-MAD proposed. Each functional has its own relaxations. Against measurements, the stiffness of stress-free cells in r²SCAN+rVV10 had errors of −2 to +5% (5 values) in GaN."], "members": [{"member": "n = 0 (Ga48N48)", "r²SCAN+rVV10": 404.0, "r²SCAN": 399.0, "PBEsol": 382.0, "LDA": 409.0, "HSE06": 401.0}, {"member": "n = 1 (Ga45Ca3N47)", "r²SCAN+rVV10": 332.0, "r²SCAN": 329.0, "PBEsol": 314.0, "LDA": 336.0, "HSE06": 331.0}, {"member": "n = 2 (Ga42Ca6N46)", "note": "Its own record lists a doubt. In r²SCAN+rVV10 and r²SCAN the wurtzite phase's gap is under 0.6 eV, where a functional's error in the gap can weigh heavily on the responses.", "r²SCAN+rVV10": 281.0, "r²SCAN": 269.0, "HSE06": 269.0}, {"member": "n = 3 (Ga39Ca9N45)", "note": "Its own record lists a doubt. In PBEsol and LDA the wurtzite phase's gap is under 0.6 eV, where a functional's error in the gap can weigh heavily on the responses.", "r²SCAN+rVV10": 239.0, "r²SCAN": 238.0, "PBEsol": 225.0, "LDA": 240.0, "HSE06": 240.0}], "agreement": {"margin": 1.5, "all methods": {"on_each_member's_sign": {"agree": 4, "disagree": 0}, "on_each_pair's_order": {"agree": 6, "disagree": 0}}, "r²SCAN against r²SCAN+rVV10": {"on_each_member's_sign": {"agree": 4, "disagree": 0}, "on_each_pair's_order": {"agree": 6, "disagree": 0}, "mean_difference": -5.25, "mean_absolute_difference_as_percent_of_the_mean_size": 1.7, "mean_absolute_difference_in_changes_between_members_as_percent_of_their_mean_size": 6.4}, "HSE06 against r²SCAN+rVV10": {"on_each_member's_sign": {"agree": 4, "disagree": 0}, "on_each_pair's_order": {"agree": 6, "disagree": 0}, "mean_difference": -3.75, "mean_absolute_difference_as_percent_of_the_mean_size": 1.4, "mean_absolute_difference_in_changes_between_members_as_percent_of_their_mean_size": 7.5}, "PBEsol against r²SCAN+rVV10": {"on_each_member's_sign": {"agree": 3, "disagree": 0}, "on_each_pair's_order": {"agree": 3, "disagree": 0}, "mean_difference": -18.0, "mean_absolute_difference_as_percent_of_the_mean_size": 5.5, "mean_absolute_difference_in_changes_between_members_as_percent_of_their_mean_size": 4.8}, "LDA against r²SCAN+rVV10": {"on_each_member's_sign": {"agree": 3, "disagree": 0}, "on_each_pair's_order": {"agree": 3, "disagree": 0}, "mean_difference": 3.33, "mean_absolute_difference_as_percent_of_the_mean_size": 1.0, "mean_absolute_difference_in_changes_between_members_as_percent_of_their_mean_size": 2.4}}}]}